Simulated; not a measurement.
{"formula": "La4YAs5", "space_group": "I4/m", "property": "plasma frequency and Fermi velocity", "method": {"name": "r²SCAN+rVV10", "program": "The DFT code and BoltzTraP2 26.3.1", "known_error": "In our tests on 28 metals, its plasma frequencies missed the measured ones by 13% in the median and were mostly too high, most of all in the magnets Fe and FeSn, at 1.7 and 2.6 times the measured."}, "notes": ["BoltzTraP2 interpolated the bands from 2130 irreducible k-points. The sums over the Fermi surface are at 300 K, without spin–orbit coupling. The plasma frequency is Drude's, unscreened. All electrons are taken to have one mean free path λ, which isn't calculated. Correlations that make electrons heavier are left out."], "caution": "Some of these results are doubtful; see the notes after them.", "structure": {"cell": {"a": 9.648, "c": 6.114}, "sites": [["La", "8h", 0.2008, 0.4017, 0], ["Y", "2a", 0, 0, 0], ["As", "2b", 0, 0, 0.5], ["As", "8h", 0.0975, 0.7072, 0]], "relaxed_in": "r²SCAN+rVV10", "starting_structure": "a calculated one from the Alexandria database"}, "values": {"plasma_frequency_eV": 0.53, "rms_fermi_velocity_1e5_m_per_s": 3.13, "resistivity_times_mean_free_path_1e-16_ohm_m2": 592}, "ground_state": {"method": "r²SCAN+rVV10", "program": "dft", "energy_above_hull_meV_per_atom": 18, "magnetic_order": "none"}, "notes_on_the_results": {"notes": ["On their own k-mesh, these sums have 0.031 states per eV and atom at the Fermi level.", "The resistivity times λ is 590 × 10⁻¹⁶ Ω m² in the ab plane and 596 along c, with a harmonic mean of 592.", "In this method it has few carriers, whose number rests on a slight overlap of the bands, so these figures are only rough.", "The remaining notes are on the crystal's structure and ground state.", "The ground state's bands, in r²SCAN+rVV10, touch or overlap only slightly, and that functional can close a real gap."]}, "run_times": {"this_property": ["r²SCAN+rVV10 single point with band energies, 9 runs (10 atoms, 160 k-points): from 8 s (bands at 42 k-points) to 73 s (bands at 2,130 k-points) on 16 vCPUs (AMD EPYC), summing to 3.7 min.", "BoltzTraP2, band interpolation and Boltzmann transport, 5 runs (10 atoms, 5 bands): from 4 s (42 irreducible k-points) to 22 s (2,130 irreducible k-points) on 4 vCPUs (Intel Xeon), summing to 41 s.", "Together these used 61 vCPU-minutes."]}}